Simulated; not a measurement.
{"formula": "C9H11BrN2O4", "space_group": "P2_1", "property": "electric field gradients and quadrupole couplings", "method": {"name": "r²SCAN+rVV10", "program": "dft", "known_error": "In our tests on 74 crystals, 83 quadrupole couplings of various elements lay typically 10% from the measured ones, and within 25% four times in five, though small ones can be far off."}, "notes": ["The gradients are for atoms at rest. Vzz is the tensor's principal value of largest size. A coupling is the size of eQVzz/h, for the isotope's tabulated quadrupole moment Q (Stone, IAEA, INDC(NDS)-0833, 2021). A site's number counts its element's sites in the structure's order.", "Our tests had no ²H, and no ¹⁴N in a molecule. Where water or a CH₃, NH₃ or NH₄ group turns, a measured coupling is an average, and can be far smaller.", "The remaining notes are on the crystal's structure and ground state.", "In a crystal of molecules, the gap in r²SCAN+rVV10 was typically 35 to 45% narrower than by G₀W₀ in our tests."], "caution": "Some of these results are doubtful; see the notes after them.", "structure": {"cell": {"a": 5.546, "b": 7.246, "c": 13.579, "beta": 92.55}, "sites": [["C", "2a", 0.0068, 0, 0.3454], ["C", "2a", 0.0704, 0.7808, 0.1348], ["C", "2a", 0.0925, 0.8014, 0.5994], ["C", "2a", 0.1116, 0.3759, 0.361], ["C", "2a", 0.1461, 0.6141, 0.6043], ["C", "2a", 0.2127, 0.0712, 0.3031], ["C", "2a", 0.2643, 0.2591, 0.3125], ["C", "2a", 0.2901, 0.9051, 0.142], ["C", "2a", 0.3796, 0.9494, 0.2479], ["H", "2a", 0.0246, 0.0379, 0.8299], ["H", "2a", 0.0328, 0.3534, 0.659], ["H", "2a", 0.0726, 0.1357, 0.1022], ["H", "2a", 0.1497, 0.5217, 0.3686], ["H", "2a", 0.2194, 0.0392, 0.01], ["H", "2a", 0.3052, 0.5607, 0.5703], ["H", "2a", 0.3726, 0.1696, 0.0929], ["H", "2a", 0.4251, 0.3145, 0.2806], ["H", "2a", 0.409, 0.8181, 0.2862], ["H", "2a", 0.4356, 0.8339, 0.1056], ["H", "2a", 0.4451, 0.5164, 0.7567], ["O", "2a", 0.1146, 0.6235, 0.1811], ["O", "2a", 0.1176, 0.3217, 0.9092], ["O", "2a", 0.2549, 0.0893, 0.5756], ["O", "2a", 0.397, 0.8592, 0.494], ["N", "2a", 0.2337, 0.0744, 0.0839], ["N", "2a", 0.2594, 0.9254, 0.5528], ["Br", "2a", 0.2727, 0.8247, 0.8814]], "relaxed_in": "r²SCAN+rVV10", "starting_structure": "a measured one from the Crystallography Open Database"}, "values": {"sites": {"C1": {"Vzz_1e21_V_per_m2": 2.77, "asymmetry": 0.04}, "C2": {"Vzz_1e21_V_per_m2": 3.69, "asymmetry": 0.79}, "C3": {"Vzz_1e21_V_per_m2": -3.02, "asymmetry": 0.66}, "C4": {"Vzz_1e21_V_per_m2": 3.32, "asymmetry": 0.2}, "C5": {"Vzz_1e21_V_per_m2": 3.38, "asymmetry": 0.28}, "C6": {"Vzz_1e21_V_per_m2": 3.12, "asymmetry": 0.33}, "C7": {"Vzz_1e21_V_per_m2": 2.9, "asymmetry": 0.04}, "C8": {"Vzz_1e21_V_per_m2": 3.43, "asymmetry": 0.36}, "C9": {"Vzz_1e21_V_per_m2": 1.48, "asymmetry": 0.87}, "H1": {"Vzz_1e21_V_per_m2": 3.0, "asymmetry": 0.11, "isotope": "2H", "quadrupole_coupling_size_MHz": 0.207, "highest_NQR_line_MHz": 0.161}, "H2": {"Vzz_1e21_V_per_m2": 2.8, "asymmetry": 0.06, "isotope": "2H", "quadrupole_coupling_size_MHz": 0.193, "highest_NQR_line_MHz": 0.148}, "H3": {"Vzz_1e21_V_per_m2": 2.7, "asymmetry": 0.04, "isotope": "2H", "quadrupole_coupling_size_MHz": 0.186, "highest_NQR_line_MHz": 0.142}, "H4": {"Vzz_1e21_V_per_m2": 2.88, "asymmetry": 0.05, "isotope": "2H", "quadrupole_coupling_size_MHz": 0.199, "highest_NQR_line_MHz": 0.152}, "H5": {"Vzz_1e21_V_per_m2": 2.79, "asymmetry": 0.02, "isotope": "2H", "quadrupole_coupling_size_MHz": 0.193, "highest_NQR_line_MHz": 0.145}, "H6": {"Vzz_1e21_V_per_m2": 2.71, "asymmetry": 0.03, "isotope": "2H", "quadrupole_coupling_size_MHz": 0.187, "highest_NQR_line_MHz": 0.142}, "H7": {"Vzz_1e21_V_per_m2": 2.68, "asymmetry": 0.03, "isotope": "2H", "quadrupole_coupling_size_MHz": 0.185, "highest_NQR_line_MHz": 0.14}, "H8": {"Vzz_1e21_V_per_m2": 2.77, "asymmetry": 0.07, "isotope": "2H", "quadrupole_coupling_size_MHz": 0.191, "highest_NQR_line_MHz": 0.147}, "H9": {"Vzz_1e21_V_per_m2": 2.7, "asymmetry": 0.02, "isotope": "2H", "quadrupole_coupling_size_MHz": 0.187, "highest_NQR_line_MHz": 0.141}, "H10": {"Vzz_1e21_V_per_m2": 2.55, "asymmetry": 0.07, "isotope": "2H", "quadrupole_coupling_size_MHz": 0.176, "highest_NQR_line_MHz": 0.135}, "H11": {"Vzz_1e21_V_per_m2": 2.67, "asymmetry": 0.04, "isotope": "2H", "quadrupole_coupling_size_MHz": 0.184, "highest_NQR_line_MHz": 0.14}, "O1": {"Vzz_1e21_V_per_m2": 12.9, "asymmetry": 0.31, "isotope": "17O", "quadrupole_coupling_size_MHz": 8.01, "highest_NQR_line_MHz": 2.36}, "O2": {"Vzz_1e21_V_per_m2": -14.7, "asymmetry": 0.03, "isotope": "17O", "quadrupole_coupling_size_MHz": 9.13, "highest_NQR_line_MHz": 2.74}, "O3": {"Vzz_1e21_V_per_m2": -22.5, "asymmetry": 0.64, "isotope": "17O", "quadrupole_coupling_size_MHz": 14.0, "highest_NQR_line_MHz": 3.92}, "O4": {"Vzz_1e21_V_per_m2": -22.2, "asymmetry": 0.64, "isotope": "17O", "quadrupole_coupling_size_MHz": 13.7, "highest_NQR_line_MHz": 3.86}, "N1": {"Vzz_1e21_V_per_m2": 2.16, "asymmetry": 0.05, "isotope": "14N", "quadrupole_coupling_size_MHz": 1.07, "highest_NQR_line_MHz": 0.813}, "N2": {"Vzz_1e21_V_per_m2": -2.45, "asymmetry": 0.09, "isotope": "14N", "quadrupole_coupling_size_MHz": 1.21, "highest_NQR_line_MHz": 0.934}, "Br": {"Vzz_1e21_V_per_m2": 6.59, "asymmetry": 0.54, "Vzz_axis": "towards a neighbouring H", "isotope": "79Br", "quadrupole_coupling_size_MHz": 49.2, "highest_NQR_line_MHz": 25.8}}}, "ground_state": {"method": "r²SCAN+rVV10", "program": "dft", "energy_above_hull_meV_per_atom": 298, "magnetic_order": "none"}, "notes_on_the_results": {"notes": ["By Löwdin's projections, Br's p orbital along the axis of Vzz holds 1.82 electrons, and the two across it 1.91 each on average. These counts move charge from anions to cations, so they compare only between sites with like neighbours, and to about 0.03 electron. In our tests an imbalance of under 0.2 electron followed the gradient poorly.", "Where the asymmetry is near 1, Vzz's sign and axis say little.", "The remaining notes are on the crystal's structure and ground state.", "Its volume ends 7% smaller than in the measured structure from which it began. The calculation leaves out thermal and zero-point expansion."]}, "run_times": {"this_property": ["r²SCAN+rVV10 single point with electric field gradients (54 atoms, 72 k-points): 22 s on 16 vCPUs (AMD EPYC).", "r²SCAN+rVV10 single point (54 atoms, 72 k-points): 52 s on 16 vCPUs (Intel Xeon).", "Together these used 20 vCPU-minutes."]}}